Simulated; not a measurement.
{"formula": "Ti3SnO8", "space_group": "P2", "property": "relaxed structure and formation energy", "method": {"name": "r²SCAN", "program": "dft", "known_error": "On oxides and halides in our tests, it missed measured formation enthalpies by 0.07 eV per atom and volumes by 1% on average. Its competing phases and elements may have used any of our builds. Put on one zero, their energies agreed within 0.13 meV per atom in nine of ten, but about one magnetic run in fifty ended in another state."}, "notes": ["A learned potential took the relaxation's first steps, and DFT finished it. No distortion of lower symmetry was looked for, except any that an order of spins or orbitals brings, so the crystal may be unstable against one.", "The values with spin–orbit coupling rest on a further run, with no atom moved. All the others leave it out.", "The hull is built from a list of measured and predicted phases of these elements, in the same method. Most of those were relaxed by a learned potential and then loosely by DFT, which in a few left the potential's cell as it was.", "In our tests the cohesive energies of 22 transition metals missed by 0.4 eV per atom on average, and a compound carries its elements' errors in proportion.", "A label such as Ti1 counts that element's sites, in the structure's order.", "The formation energy is relative to ω-Ti (lower in r²SCAN than its usual form), grey Sn and O₂ molecules.", "Our list of phases has no other structure of this formula, so none was compared.", "The gap in r²SCAN is typically 20 to 30% too narrow, by our tests."], "structure": {"cell": {"a": 4.599, "b": 5.589, "c": 4.97, "beta": 90.49}, "sites": [["Ti", "1a", 0, 0, 0], ["Ti", "1b", 0, 0.658, 0.5], ["Ti", "1c", 0.5, 0.5131, 0], ["Sn", "1d", 0.5, 0.1578, 0.5], ["O", "2e", 0.2188, 0.9296, 0.6772], ["O", "2e", 0.2324, 0.7054, 0.175], ["O", "2e", 0.2651, 0.2091, 0.155], ["O", "2e", 0.2694, 0.4453, 0.6739]], "relaxed_in": "r²SCAN", "before_relaxation": {"source": "a calculated one from the Alexandria database", "space_group": "P2", "cell": {"a": 4.644, "b": 5.662, "c": 5.018, "beta": 90.5}, "sites": [["Ti", "1a", 0, 0, 0], ["Ti", "1b", 0, 0.6573, 0.5], ["Ti", "1c", 0.5, 0.5137, 0], ["Sn", "1d", 0.5, 0.1571, 0.5], ["O", "2e", 0.2176, 0.9282, 0.6775], ["O", "2e", 0.2321, 0.7034, 0.1751], ["O", "2e", 0.2645, 0.2078, 0.1538], ["O", "2e", 0.2696, 0.4457, 0.6745]]}}, "values": {"formation_energy_eV_per_atom": -2.939, "energy_above_hull_meV_per_atom": 23, "cohesive_energy_eV_per_atom": 6.28, "band_gap_eV": 2.85, "gap_is_direct": false, "least_direct_gap_eV": 3.01, "density_g_per_cm3": 5.07, "volume_Å3_per_atom": 10.65, "magnetic_order": "none", "formation_energy_with_spin_orbit_eV_per_atom": -2.937, "band_gap_with_spin_orbit_eV": 2.85, "least_direct_gap_with_spin_orbit_eV": 3.01, "dimensions_of_bonding": 3, "is_polar": true, "nearest_neighbours_Å": {"Ti–O": 1.85, "Sn–O": 2.02}, "neighbours": {"Ti1 and Ti2": "6 O at 1.85 to 2.14 Å [TiO₆ octahedron, uneven bonds, angles 77 to 103°]", "Ti3": "6 O (2 at 1.86, 2 at 1.97 and 2 at 2.16 Å) [TiO₆ octahedron, uneven bonds, angles 76 to 109°]", "Sn": "6 O (2 at 2.02, 2 at 2.04 and 2 at 2.11 Å) [SnO₆ octahedron, angles 79 to 102°]", "O1 and O4": "2 Ti at 1.92 to 2.02 Å and 1 Sn at 2.02 to 2.11 Å", "O2": "3 Ti (1 at 1.86, 1 at 1.96 and 1 at 2.14 Å)", "O3": "2 Ti at 1.85 and 2.16 Å and 1 Sn at 2.04 Å"}, "shortest_distances_of_other_pairs_Å": {"Ti–Ti": 3.14, "Ti–Sn": 3.18}, "lowest_mixture_of_other_formulas": [{"formula": "TiO2", "space_group": "I4_1/amd", "share_of_atoms": 0.75, "formation_energy_eV_per_atom": -3.326, "structure_is_from": "the Materials Project"}, {"formula": "SnO2", "space_group": "P4_2/mnm", "share_of_atoms": 0.25, "formation_energy_eV_per_atom": -1.869, "structure_is_from": "the Materials Project"}], "energy_above_that_mixture_meV_per_atom": 23}, "notes_on_the_results": {"notes": ["Through their 6 O, Ti1 and Ti2 each share edges with 2 Ti, and corners with 4 Ti (Ti–O–Ti 126 to 133°) and 4 Sn. Through its 6 O, Ti3 shares edges with 2 Sn, and corners with 8 Ti (Ti–O–Ti 126 to 133°). Through its 6 O, Sn shares edges with 2 Ti, and corners with 8 Ti.", "The TiO₂ in the mixture lies 14 meV per atom below its usual form, which is in space group P4_2/mnm (COD 9001681).", "The relaxed crystal is itself among the listed phases, one from Alexandria.", "No moments survive from a start with parallel spins.", "The band gap is indirect, from Γ to the zone-boundary point k = (0, 0, 0.5). The least direct gap lies at the zone-boundary point k = (0, 0, 0.5). Here k is in the reciprocal axes of the conventional cell."]}, "run_times": {"relaxation_and_ground_state": ["The learned potential PET-MAD, first guess at the structure, which DFT may not use (12 atoms): 9 s on 4 vCPUs (Intel Xeon).", "r²SCAN single point, 3 runs (12 atoms): from 4 s (48 k-points) to 44 s (300 k-points) on 4 vCPUs, summing to 56 s.", "r²SCAN relaxation (12 atoms, 72 k-points, 6 steps): 14 s on 4 vCPUs (Intel Xeon 6975P-C).", "r²SCAN single point with band energies, 3 runs (12 atoms, 72 k-points): from 16 s (bands at 21 k-points) to 25 s (bands at 10 k-points) on 4 vCPUs, summing to 62 s.", "r²SCAN+SOC single point with band energies (12 atoms, 48 k-points, bands at 14 k-points): 27 s on 4 vCPUs (Intel Xeon 6975P-C).", "Together these used 11 vCPU-minutes."]}}